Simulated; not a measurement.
{"formula": "Ca3HfZr2N6", "space_group": "C2/m", "property": "spin–orbit splittings at the band edges", "method": {"name": "r²SCAN with spin–orbit coupling", "program": "dft", "known_error": "In our tests on 11 semiconductors with no atom heavier than tellurium, r²SCAN's split-off energies were typically 5% under the measured ones (in Carrier and Wei, arXiv:cond-mat/0403409), while its gaps are usually too narrow, and its spin splittings have had only one test against measurement (Sakano et al., arXiv:1205.3005)."}, "notes": ["The bands, and so the gap, were made self-consistent with spin–orbit coupling, with no atom moved.", "The crystal has an inversion, which with time reversal keeps every level twofold, so no band's spins are split.", "Coordinates of k are in the reciprocal axes of the conventional cell."], "structure": {"cell": {"a": 14.691, "b": 3.3, "c": 6.767, "beta": 105.31}, "sites": [["Ca", "2a", 0, 0, 0], ["Ca", "4i", 0.3335, 0, 0.6664], ["Hf", "2c", 0, 0, 0.5], ["Zr", "4i", 0.3337, 0, 0.1672], ["N", "4i", 0.1578, 0, 0.6016], ["N", "4i", 0.1744, 0, 0.0638], ["N", "4i", 0.4927, 0, 0.2718]], "relaxed_in": "r²SCAN", "starting_structure": "a calculated one from the Alexandria database"}, "values": {"r²SCAN_gap_without_the_coupling_eV": 0.83, "r²SCAN_gap_with_the_coupling_eV": 0.81, "valence_top_at": "Γ", "conduction_bottom_at": "zone-boundary point k = (1, 0, 0)", "valence_spin_splitting_meV": 0, "valence_spin_splitting_coefficient_α_eV_Å": 0, "conduction_spin_splitting_meV": 0, "conduction_spin_splitting_coefficient_α_eV_Å": 0}, "ground_state": {"method": "r²SCAN", "program": "dft", "energy_above_hull_meV_per_atom": 1, "magnetic_order": "none"}, "notes_on_the_results": {"notes": ["Without the coupling, the valence edge at Γ has three levels within 255 meV. With it, the second pair of levels there lies 50 meV lower than the first, and the third 281 meV lower. The closest fit to one threefold level has a split-off energy of 78 meV. That doesn't count as a value, since unrelated levels can fit an energy so far under their spread by chance.", "Without the coupling, the conduction edge isn't a threefold level that lies clear of the other bands, so it gets no split-off energy.", "The remaining notes are on the crystal's structure and ground state.", "At its size, the gap in r²SCAN is typically 20 to 40% too narrow, by our tests, and can be under half the real one."]}, "run_times": {"this_property": ["r²SCAN+SOC single point with band energies (12 atoms, 96 k-points, with a search for the band edges over many further k-points): 19 s on 16 vCPUs (AMD EPYC)."]}}